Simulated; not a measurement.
{"formula": "YSc(BO3)2", "space_group": "R-3", "property": "refractive index and optical absorption", "method": {"name": "r²SCAN by independent particles, moved to HSE06's gap, without excitons, local fields, phonons or spin–orbit coupling", "program": "dft", "known_error": "In our tests on 54 crystals with direct gaps over 1.2 eV, it missed the refractive index measured below the gap by 3% on average, while Abbe numbers were about a quarter too high, and absorption near the edge was often only half the measured."}, "notes": ["The onsets share the error of HSE06's gap. In our tests on 19 crystals other than halides to which it gave over 6 eV, HSE06 missed the measured gap, mostly an edge of absorption, by 0.65 eV on average, and was usually too narrow.", "Coordinates of k are in the reciprocal axes of the conventional cell.", "The remaining notes are on the crystal's structure and ground state.", "The gap in r²SCAN is typically 20 to 30% too narrow, by our tests."], "structure": {"cell": {"a": 4.869, "c": 15.94}, "sites": [["Y", "3a", 0, 0, 0], ["Sc", "3b", 0, 0, 0.5], ["B", "6c", 0, 0, 0.245], ["O", "18f", 0.0194, 0.292, 0.2463]], "relaxed_in": "r²SCAN", "starting_structure": "a calculated one from the Materials Project"}, "values": {"refractive_index_at_long_wavelengths": 1.77, "electronic_permittivity": 3.15, "refractive_index_at_589_nm": 1.79, "refractive_index_at_589_nm_by_polarisation": {"across c": 1.81, "along c": 1.75}, "birefringence_at_long_wavelengths": 0.058, "birefringence_at_589_nm": 0.06, "abbe_number": 58, "onset_of_direct_absorption_at_1_per_μm_eV": 6.68, "onset_above_band_gap_eV": 0.06, "onset_of_direct_absorption_at_10_per_μm_eV": 7.09, "direct_absorption_at_589_nm_per_μm": 0, "efficiency_of_an_ideal_solar_cell_0.5_μm_thick_by_direct_absorption_percent": 0.0}, "ground_state": {"method": "r²SCAN", "program": "dft", "energy_above_hull_meV_per_atom": 11, "magnetic_order": "none"}, "notes_on_the_results": {"notes": ["Every transition is moved up by 1.46 eV, which makes the least direct gap 6.61 eV, as in HSE06. That is also its band gap.", "The transition across r²SCAN's least direct gap, at the zone-boundary point k = (0, 0.5, 1), is weak: its Kane energy 2|p|²/m is 0.20 eV, as a mean over polarisations (0.04 across c and 0.52 along c). The first transition at that point whose mean Kane energy is 1 eV or more lies 1.67 eV higher.", "Some polarisation reaches 1 per μm at 6.62 eV, and at 6.91 eV all of them do, a spread of 0.28 eV. By axis, it is first reached at 6.91 eV across c and 6.62 eV along c.", "Up to 14 eV, the mean ε₂, smoothed, has peaks of 3.2 at 8.5 eV, 4.3 at 9.3 eV, 3.6 at 10.1 eV and 4.1 at 11.7 eV."]}, "run_times": {"this_property": ["HSE06 single point (10 atoms, 4×4×4 k-mesh): 5 s on 16 vCPUs (AMD EPYC).", "r²SCAN single point with independent-particle optics, 2 runs (10 atoms, 196 k-points): 9 s (1 k-point for the optics, 28 empty bands) and 90 s (37 empty bands) on 4 vCPUs (AMD EPYC).", "Together these used 7.9 vCPU-minutes."]}}